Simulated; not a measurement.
{"formula": "LiDyS2", "space_group": "R-3m", "property": "elastic stiffness", "method": {"name": "r²SCAN, from the stresses under strains of about 1% with the atoms relaxed, at 0 K", "program": "our DFT code", "known_error": "In our tests of r²SCAN on semiconductors and insulators without moments, the bulk modulus was typically 6% from the measured one (167 crystals), and the shear modulus 4%, mostly too high (57)."}, "notes": ["The constants are the independent ones, in Voigt's notation, with x along a and y in the plane of a and b.", "The first three moduli are a polycrystal's, as Hill's means of Reuss's and Voigt's bounds, and they give the sound speeds and the Debye temperature. The hydrostatic bulk modulus is a single crystal's, in the limit of zero pressure. The minimum conductivity is Cahill's estimate of what vibrations alone would carry in the same solid fully disordered, at high temperature, and isn't the crystal's.", "An elastically stable crystal can still have unstable vibrations.", "With 4f held in the core, any softening from those electrons' order or their response to a strain is left out. In our tests on 19 such crystals of trivalent lanthanides, eight of them elements, the bulk modulus was typically 4% from the measured one.", "The remaining notes are on the crystal's structure and ground state.", "Dy is calculated as trivalent, with its 4f electrons held in the core, so their moment and levels are left out. Its PAW file is pslibrary's, regenerated with an added f projector that was set by agreement with VASP.", "The gap in r²SCAN is usually too narrow, but the 4f levels that are left out, above all Pr's and Tb's, can really lie inside a wide gap, and make the real one narrower still."], "caution": "The crystal's structure or ground state is in some doubt; see the notes after the results.", "values": {"bulk_modulus_GPa": 51.9, "shear_modulus_GPa": 31.5, "young_modulus_GPa": 78.7, "poisson_ratio": 0.25, "elastically_stable": true, "elastic_constants_GPa": {"C11": 122, "C12": 33.1, "C13": 22.7, "C33": 78.9, "C44": 21.6, "C14": -6.1}, "density_g_per_cm3": 4.76, "hydrostatic_bulk_modulus_GPa": 50.5, "bulk_modulus_bounds_GPa": [50.5, 53.4], "shear_modulus_bounds_GPa": [29.2, 33.9], "universal_anisotropy_index": 0.86, "bulk_over_shear_modulus": 1.65, "young_moduli_along_x_y_z_GPa": [107, 107, 72.3], "linear_compressibilities_along_x_y_z_per_TPa": [5.01, 5.01, 9.79], "longitudinal_sound_speed_km_per_s": 4.44, "transverse_sound_speed_km_per_s": 2.57, "mean_sound_speed_km_per_s": 2.85, "debye_temperature_K": 311, "minimum_lattice_thermal_conductivity_W_per_m_K": 0.72}, "structure": {"cell": {"a": 3.903, "c": 18.51}, "sites": [["Li", "3a", 0, 0, 0], ["Dy", "3b", 0, 0, 0.5], ["S", "6c", 0, 0, 0.2498]], "relaxed_in": "r²SCAN", "starting_structure": "a calculated one from the Materials Project"}, "ground_state": {"method": "r²SCAN", "program": "our DFT code", "energy_above_hull_meV_per_atom": 0, "magnetic_order_without_4f_moments": "none"}, "notes_on_the_results": {"notes": ["The remaining notes are on the crystal's structure and ground state.", "Only estimates put some other structures of this formula higher, so one may still be lower. They rest partly on a stored DFT result in VASP's r²SCAN, shifted by a fit to the scale of our DFT code's r²SCAN, and partly on a structure that a learned potential relaxed, and DFT didn't."]}, "run_times": {"this_property": ["Our DFT code, r²SCAN relaxation in a fixed cell for the elastic constants, 5 runs (4 atoms, 256 k-points): from 5 s (1 step) to 12 s (3 steps) on 4 vCPUs (AMD EPYC), summing to 48 s."]}}